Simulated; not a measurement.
{"material": "Pnnm NiSb₂(010) on Fddd TiGe₂(111)", "family": "joints between two conductors", "design": {"substrate": "TiGe2", "film": "NiSb2", "fit": 1}, "method": "One abrupt interface between two stoichiometric slabs in vacuum, at 0 K, with the film strained to the substrate. Indices are on the axes of each space group's standard setting. Each crystal was relaxed beforehand in r²SCAN+rVV10 in VASP. The learned potential PET-MAD ranked its faces and endings, and with D3 chose the arrangement, and but for magnetic metals and some other magnets set the film's thinning and inner displacements and each slab's far face, which DFT holds as they are. r²SCAN+rVV10 in our DFT code (PAW, 480 eV, dipole correction) relaxed up to 6 Å on each side of the interface, and the same atoms of each slab alone, for up to three pairs of endings. The values are those of the pair with the highest work of separation less the cost of its two cuts, which is the potential's less what the bare slabs gain in DFT.", "check_against_measurements": {"summary": "The works were compared with published values for 30 pairs. The 6 pairs of solid elements, whose values rest on estimated surface energies, were 0.27 J/m² off (root mean square), but the 24 of a metal on a carbide, nitride or boride, mostly measured as liquid drops and then raised by 28% (the median by which the solid metals' calculated surface energies exceed their liquids' measured surface tensions), were 1.3 J/m² too high on average, and their differences hardly beat predicting none (1.15 against 1.26 J/m²). The work functions of 41 faces, nearly all of elements, were 0.31 eV off, and 0.11 eV too low on average. Works between other compounds, and the distance, are unchecked. About a fifth of the library was added after this comparison: most of its magnets, ordered alloys and semimetals, every crystal of over 24 atoms, and those with Pr, Nd or a noble gas.", "properties": {"work of separation": {"bar": "missed, with an error in a change of 1.18 J/m², against a bar of 0.45 and 1.44 for predicting no change", "least_change_taken_as_resolved": "1.45 J/m²"}, "contact potential": {"bar": "missed, with an error in a change of 0.41 eV, against a bar of 0.30 and 0.82 for predicting no change", "least_change_taken_as_resolved": "0.45 eV"}}}, "warnings": ["Nothing tests how far the two crystals would react in time, or whether this interface could be grown. Other faces, endings or oxygen contents can give very different values."], "caution": "Some of these results are doubtful; see the notes after them.", "substrate": {"formula": "TiGe2", "space_group": "Fddd", "lattice_lengths_A": [5.016, 8.589, 8.74], "face": "(111)", "cells_in_the_ending": 1, "outer_planes_before_relaxing": "Ge, Ge at 1.0 Å, Ti at 1.3 Å, Ti at 2.3 Å", "on_the_relaxed_bare_face": "each element's outermost atom lies at a depth of 0.0 Å for Ge and 1.1 Å for Ti", "bare_work_function_eV": 4.45}, "film": {"formula": "NiSb2", "space_group": "Pnnm", "lattice_lengths_A": [5.172, 6.294, 3.848], "face": "(010)", "cells_in_the_ending": 1, "outer_planes_before_relaxing": "Sb, Ni at 0.9 Å, Sb at 1.8 Å", "on_the_relaxed_bare_face": "each element's outermost atom lies at a depth of 0.0 Å for Sb and 1.1 Å for Ni", "note": "The lattice lengths are the unstrained crystal's, and the bare levels the strained film's.", "bare_work_function_eV": 4.77}, "fit": "5 cells of NiSb₂(010) on 4 of TiGe₂(111), with [100] along [10-1], in 97.0 Å² and 132 atoms; the film is strained by +0.1% and −2.6% in the plane and +1.2% along its normal", "values": {"work_of_separation_J_per_m2": 1.48, "shortest_distance_across_A": 2.31, "contact_potential_eV": 0.31}, "standard_errors": {}, "definitions": {"work_of_separation_J_per_m2": "The energy to part the interface into two relaxed slabs, with the film still strained.", "shortest_distance_across_A": "The shortest distance between an atom of the substrate and one of the film.", "contact_potential_eV": "The film's work function less the substrate's, on the bare faces that join."}, "search": ["the learned potential PET-MAD, with D3's dispersion, relaxed 32 placings, and has a work of separation of 1.55 J/m² for this one", "TiGe₂ ends, before relaxing and in one cell of its face, in Ge, Ge at 1.0 Å, Ti at 1.3 Å, Ti at 2.3 Å", "NiSb₂ ends, before relaxing and in one cell of its face, in Sb, Ni at 0.9 Å, Sb at 1.8 Å"], "other_endings": [], "bonding": "shortest distance across 2.31 Å (Ni–Ge, the film's atom first); contacts within 1.17 times their covalent radii and 0.7 Å of both atoms' shortest: Ni–Ge 5.2 per nm² at 2.31–2.54 Å, Sb–Ge 6.2 per nm² at 2.64–2.93 Å, Sb–Ti 5.2 per nm² at 2.80–3.19 Å", "structure": {"cell_A": [[1.265, 4.877, 0.0], [-18.627, 4.877, 0.0], [0.0, 0.0, 38.4]], "symbols": "Ge Ge Ti Ti Ge Ge Ge Ge Ti Ti Ge Ge Ge Ge Ti Ti Ge Ge Ge Ge Ti Ti Ge Ge Ge Ge Ti Ti Ge Ge Ge Ge Ti Ti Ge Ge Ge Ge Ti Ti Ge Ge Ge Ge Ti Ti Ge Ge Ge Ge Ti Ti Ge Ge Ge Ge Ti Ti Ge Ge Ge Ge Ti Ti Ge Ge Ge Ge Ti Ti Ge Ge Sb Ni Sb Sb Ni Sb Sb Ni Sb Sb Ni Sb Sb Ni Sb Sb Ni Sb Sb Ni Sb Sb Ni Sb Sb Ni Sb Sb Ni Sb Sb Ni Sb Sb Ni Sb Sb Ni Sb Sb Ni Sb Sb Ni Sb Sb Ni Sb Sb Ni Sb Sb Ni Sb Sb Ni Sb Sb Ni Sb", "substrate_atoms": 72, "positions_from_the_learned_potential_A": [[-12.36, 7.51, 7.39], [-10.92, 5.35, 8.03], [-9.81, 7.7, 8.46], [-13.53, 4.83, 9.34], [-12.27, 7.08, 9.84], [-11.08, 4.21, 10.64], [-9.79, 6.47, 10.99], [-13.57, 3.56, 12.01], [-12.31, 5.82, 12.29], [-9.86, 7.73, 13.31], [-9.96, 5.16, 13.76], [-12.43, 6.97, 14.68], [-12.3, 4.28, 15.2], [-9.88, 6.45, 16.4], [-9.81, 3.84, 16.34], [-12.4, 5.75, 17.36], [-11.75, 8.16, 18.09], [-8.32, 7.32, 18.56], [-8.65, 2.63, 7.39], [-5.95, 5.35, 8.03], [-6.1, 2.83, 8.46], [-8.55, 4.83, 9.34], [-7.3, 7.08, 9.84], [-6.1, 4.21, 10.64], [-4.82, 6.47, 10.99], [-8.59, 3.56, 12.01], [-7.34, 5.82, 12.29], [-6.13, 2.91, 13.23], [-4.94, 5.2, 13.52], [-7.49, 7.06, 14.61], [-7.43, 4.45, 14.85], [-6.03, 1.58, 15.74], [-4.94, 3.92, 16.0], [-7.09, 5.58, 17.15], [-7.29, 3.04, 17.37], [-4.58, 5.63, 18.33], [-3.68, 2.63, 7.39], [-0.98, 5.35, 8.03], [-1.13, 2.83, 8.46], [-3.58, 4.83, 9.34], [-3.59, 2.21, 9.84], [-1.13, 4.21, 10.64], [-1.11, 1.59, 10.99], [-3.62, 3.56, 12.01], [-2.37, 5.82, 12.29], [-1.14, 2.9, 13.23], [-1.19, 0.33, 13.57], [-3.63, 2.29, 14.48], [-2.41, 4.59, 14.75], [-1.22, 1.64, 15.89], [-0.04, 3.93, 16.01], [-3.64, 1.04, 17.0], [-2.59, 3.38, 17.21], [-0.24, 5.01, 18.49], [-17.33, 7.51, 7.39], [-15.9, 5.35, 8.03], [-14.78, 7.7, 8.46], [-17.23, 9.71, 9.34], [-17.24, 7.08, 9.84], [-16.05, 4.21, 10.64], [-14.76, 6.47, 10.99], [-17.28, 8.44, 12.01], [-17.29, 5.82, 12.29], [-14.78, 7.71, 13.29], [-14.85, 5.14, 13.71], [-17.38, 7.08, 14.52], [-16.06, 9.32, 14.85], [-14.84, 6.32, 16.18], [-13.7, 8.65, 16.23], [-17.61, 5.69, 17.05], [-16.53, 7.98, 17.25], [-16.14, 4.25, 18.69], [-11.51, 8.21, 31.01], [-10.62, 3.96, 29.87], [-12.09, 5.94, 29.31], [-9.64, 7.72, 27.72], [-11.86, 6.85, 26.85], [-10.35, 5.0, 25.95], [-11.57, 7.93, 24.55], [-10.64, 3.96, 23.62], [-12.12, 5.82, 22.66], [-10.98, 2.94, 21.29], [-11.86, 6.94, 20.29], [-10.38, 5.0, 19.28], [-7.78, 7.24, 31.01], [-6.89, 2.99, 29.87], [-8.37, 4.96, 29.31], [-5.91, 6.74, 27.72], [-8.13, 5.88, 26.85], [-6.62, 4.03, 25.95], [-7.89, 6.97, 24.57], [-6.94, 2.96, 23.68], [-8.44, 4.84, 22.73], [-5.96, 6.73, 21.44], [-8.21, 5.96, 20.41], [-6.62, 4.12, 19.76], [-4.06, 6.26, 31.01], [-3.17, 2.01, 29.87], [-4.64, 3.99, 29.31], [-2.19, 5.77, 27.72], [-4.41, 4.9, 26.85], [-2.9, 3.05, 25.95], [-4.15, 5.98, 24.6], [-3.17, 1.95, 23.71], [-4.69, 3.79, 22.86], [-2.19, 5.69, 21.47], [-4.42, 4.87, 20.63], [-2.87, 3.01, 19.8], [-0.33, 5.29, 31.01], [-18.07, 5.91, 29.87], [-0.92, 3.01, 29.31], [-17.09, 9.67, 27.72], [-0.68, 3.93, 26.85], [-17.8, 6.96, 25.95], [-0.38, 4.99, 24.6], [-18.05, 5.86, 23.71], [-0.93, 2.82, 22.84], [-17.06, 9.64, 21.47], [-0.62, 3.89, 20.58], [-17.86, 6.87, 19.6], [-15.23, 9.19, 31.01], [-14.34, 4.94, 29.87], [-15.82, 6.91, 29.31], [-13.37, 8.7, 27.72], [-15.58, 7.83, 26.85], [-14.07, 5.98, 25.95], [-15.27, 8.89, 24.59], [-14.32, 4.91, 23.66], [-15.84, 6.75, 22.8], [-14.55, 3.88, 21.33], [-15.55, 7.86, 20.58], [-14.12, 6.1, 19.52]], "relaxed_positions_A": [[-12.36, 7.51, 7.39], [-10.92, 5.35, 8.03], [-9.81, 7.7, 8.46], [-13.53, 4.83, 9.34], [-12.27, 7.08, 9.84], [-11.08, 4.21, 10.64], [-9.79, 6.47, 10.99], [-13.57, 3.56, 12.01], [-12.31, 5.82, 12.29], [-9.87, 7.76, 13.3], [-9.94, 5.19, 13.76], [-12.4, 7.0, 14.67], [-12.3, 4.3, 15.22], [-9.89, 6.5, 16.35], [-9.78, 3.86, 16.38], [-12.39, 5.81, 17.34], [-11.83, 8.24, 18.14], [-8.34, 7.32, 18.58], [-8.65, 2.63, 7.39], [-5.95, 5.35, 8.03], [-6.1, 2.83, 8.46], [-8.55, 4.83, 9.34], [-7.3, 7.08, 9.84], [-6.1, 4.21, 10.64], [-4.82, 6.47, 10.99], [-8.59, 3.56, 12.01], [-7.34, 5.82, 12.29], [-6.14, 2.9, 13.24], [-4.93, 5.19, 13.53], [-7.45, 7.08, 14.6], [-7.42, 4.47, 14.85], [-6.08, 1.6, 15.74], [-4.92, 3.91, 16.04], [-7.11, 5.6, 17.12], [-7.27, 3.06, 17.41], [-4.54, 5.72, 18.39], [-3.68, 2.63, 7.39], [-0.98, 5.35, 8.03], [-1.13, 2.83, 8.46], [-3.58, 4.83, 9.34], [-3.59, 2.21, 9.84], [-1.13, 4.21, 10.64], [-1.11, 1.59, 10.99], [-3.62, 3.56, 12.01], [-2.37, 5.82, 12.29], [-1.16, 2.91, 13.24], [-1.18, 0.34, 13.59], [-3.63, 2.3, 14.48], [-2.42, 4.59, 14.76], [-1.21, 1.65, 15.92], [-0.03, 3.94, 16.02], [-3.65, 1.1, 16.97], [-2.56, 3.44, 17.23], [-0.33, 5.08, 18.54], [-17.33, 7.51, 7.39], [-15.9, 5.35, 8.03], [-14.78, 7.7, 8.46], [-17.23, 9.71, 9.34], [-17.24, 7.08, 9.84], [-16.05, 4.21, 10.64], [-14.76, 6.47, 10.99], [-17.28, 8.44, 12.01], [-17.29, 5.82, 12.29], [-14.79, 7.72, 13.3], [-14.82, 5.15, 13.71], [-17.36, 7.1, 14.52], [-16.07, 9.35, 14.84], [-14.85, 6.32, 16.19], [-13.71, 8.65, 16.21], [-17.58, 5.72, 17.07], [-16.49, 8.01, 17.26], [-16.14, 4.31, 18.76], [-11.5, 8.27, 31.05], [-10.61, 4.02, 29.91], [-12.09, 6.0, 29.35], [-9.63, 7.78, 27.76], [-11.85, 6.91, 26.9], [-10.34, 5.06, 26.0], [-11.58, 7.96, 24.58], [-10.64, 3.99, 23.67], [-12.14, 5.85, 22.69], [-10.99, 2.98, 21.34], [-11.87, 6.98, 20.34], [-10.41, 5.03, 19.28], [-7.77, 7.3, 31.05], [-6.88, 3.05, 29.91], [-8.36, 5.02, 29.35], [-5.91, 6.8, 27.76], [-8.12, 5.94, 26.9], [-6.62, 4.09, 26.0], [-7.89, 7.01, 24.61], [-6.94, 3.01, 23.72], [-8.44, 4.88, 22.77], [-5.95, 6.79, 21.47], [-8.22, 6.0, 20.47], [-6.62, 4.2, 19.75], [-4.05, 6.32, 31.05], [-3.16, 2.07, 29.91], [-4.63, 4.05, 29.35], [-2.18, 5.83, 27.76], [-4.4, 4.96, 26.9], [-2.89, 3.11, 26.0], [-4.14, 6.03, 24.64], [-3.16, 2.0, 23.76], [-4.69, 3.84, 22.9], [-2.18, 5.75, 21.49], [-4.43, 4.92, 20.67], [-2.86, 3.1, 19.83], [-0.32, 5.35, 31.05], [-18.06, 5.97, 29.91], [-0.91, 3.07, 29.35], [-17.08, 9.73, 27.76], [-0.67, 3.99, 26.9], [-17.79, 7.01, 26.0], [-0.38, 5.03, 24.64], [-18.05, 5.9, 23.76], [-0.93, 2.85, 22.87], [-17.05, 9.69, 21.5], [-0.61, 3.94, 20.62], [-17.86, 6.91, 19.6], [-15.22, 9.25, 31.05], [-14.34, 5.0, 29.91], [-15.81, 6.97, 29.35], [-13.36, 8.75, 27.76], [-15.57, 7.89, 26.9], [-14.07, 6.04, 26.0], [-15.27, 8.93, 24.63], [-14.33, 4.95, 23.71], [-15.86, 6.78, 22.84], [-14.56, 3.91, 21.39], [-15.56, 7.89, 20.62], [-14.11, 6.14, 19.53]], "largest_force_eV_per_A": 0.054}, "notes_on_the_results": {"warnings": ["The joined cell has rearranged, moving an atom of Ge in TiGe₂ by 2.8 Å, and another search could end elsewhere."]}, "run_times": ["structure search with the learned potential PET-MAD and D3 (132 atoms): 196 s on 16 vCPUs (AMD EPYC).", "r²SCAN+rVV10 relaxation of a slab in our DFT code, 3 runs (60 to 132 atoms): 87 to 644 s each on 16 vCPUs (AMD EPYC).", "r²SCAN+rVV10 single point of a slab in our DFT code, 3 runs (60 to 132 atoms): 76 to 283 s each on 16 vCPUs (AMD EPYC)."]}